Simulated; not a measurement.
{"formula": "Sr2RhIrAl4", "space_group": "Amm2", "property": "Mössbauer parameters", "of": {"nucleus": "193Ir"}, "method": {"name": "r²SCAN", "program": "dft", "known_error": "These runs use's own PAW data, which differ from the ground state's."}, "notes": ["Spin–orbit coupling is left out, which can move the gradients at and beside Ir. In our tests it moved some heavy elements' by next to nothing, and Bi's in Bi₂Se₃ by over half."], "structure": {"cell": {"a": 7.29, "b": 4.229, "c": 11.495}, "sites": [["Sr", "2a", 0, 0, 0], ["Sr", "2b", 0.5, 0, 0.0964], ["Rh", "2a", 0, 0, 0.2651], ["Ir", "2b", 0.5, 0, 0.8295], ["Al", "4c", 0.1874, 0, 0.7339], ["Al", "4c", 0.3128, 0, 0.3613]], "relaxed_in": "r²SCAN", "starting_structure": "a calculated one from the Open Quantum Materials Database"}, "values": {"sites": {"Ir": {"isomer_shift_mm_per_s": 1.2, "quadrupole_splitting_mm_per_s": 3.39, "Vzz_1e21_V_per_m2": 21.9, "asymmetry": 0.09, "Vzz_axis": "along c"}}}, "ground_state": {"method": "r²SCAN", "program": "dft", "energy_above_hull_meV_per_atom": null, "magnetic_order": "none"}, "notes_on_the_results": {"notes": ["The parameters are for atoms at rest. Velocities are for the γ ray of 73 keV. The splitting has the sign of eQVzz, for the ground level's tabulated quadrupole moment Q of +751 mb (Stone, IAEA, INDC(NDS)-0833, 2021).", "By Löwdin's projections in the DFT code, Ir's d orbitals hold 8.25 electrons, and dxy + dx²−y² − (dxz + dyz)/2 − dz² is −0.09, with z along the axis of Vzz. These counts move charge from anions to cations, so they compare only between sites with like neighbours, and to about 0.03 electron. A positive imbalance makes Vzz more positive, but uneven p orbitals, which aren't counted, often outweigh it.", "The isomer shift is against Ir metal, from the density at the nucleus by a straight line that is fitted to the measured shifts of 7 sites. So few sites make the known error itself unsure, and five of them are complex ions, which we calculated in salts of our own choice.", "The remaining notes are on the crystal's structure and ground state.", "We don't give the energy above the hull, which is in doubt."]}, "run_times": {"this_property": ["r²SCAN single point with electric field gradients (8 atoms, 2,240 k-points): 1.8 min on 4 vCPUs (Intel Xeon).", "r²SCAN single point with electric field gradients on a coarser k-mesh as a check (8 atoms, 1,120 k-points): 92 s on 4 vCPUs (Intel Xeon).", "r²SCAN single point (8 atoms, 540 k-points): 35 s on 4 vCPUs (AMD EPYC).", "Together these used 16 vCPU-minutes."]}}